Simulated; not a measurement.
{"formula": "Ga2O3", "space_group": "C2/m", "property": "vacancy", "of": {"defect": "O vacancy", "site": ["O", "4i", 0.4963, 0, 0.7562], "charge": 0}, "method": {"name": "r²SCAN supercell, relaxed in a fixed cell", "program": "dft", "known_error": "In 25 pure metals the vacancy's energy was 0.3 eV from the measured one on average and up to 1.1 eV off, and O's in twelve oxides 0.8 eV and up to 1.9; no alloy or metallic compound was checked, and of magnetic compounds only two oxides, whose O vacancies were 0.3 and 0.9 eV too high."}, "notes": ["It is in a supercell of 100 atoms that repeats every 10.6 Å.", "In the compound the chemical potential of O is at most its element's, and wherever it is lower, the vacancy costs less by as much.", "Only the neutral defect was calculated, though in a crystal with a gap a charged one may cost less.", "An element's sites are numbered in the order in which the structure lists them.", "The remaining notes are on the crystal's structure and ground state.", "The gap in r²SCAN is typically 20 to 30% too narrow, by our tests."], "structure": {"cell": {"a": 12.257, "b": 3.039, "c": 5.808, "beta": 103.8}, "sites": [["Ga", "4i", 0.0905, 0, 0.2948], ["Ga", "4i", 0.3413, 0, 0.1855], ["O", "4i", 0.1642, 0, 0.6091], ["O", "4i", 0.1733, 0, 0.0635], ["O", "4i", 0.4963, 0, 0.7562]], "relaxed_in": "r²SCAN", "starting_structure": "a measured one from the Crystallography Open Database"}, "values": {"formation_energy_with_its_atom_put_in_its_element_eV": 4.34, "the_same_with_no_atom_moved_eV": 5.09, "element_as": "O₂ molecules", "change_of_net_moment_muB": 0.0}, "ground_state": {"method": "r²SCAN", "program": "dft", "energy_above_hull_meV_per_atom": 0, "magnetic_order": "none"}, "notes_on_the_results": {"notes": ["Of the sites that DFT relaxed, the cheapest is O3.", "Relaxing moves the nearest atoms: 3 Ga by between 0.25 Å inwards and 0.17 Å outwards. The only distance that shortens by 0.4 Å or more, to under 3.6 Å, is Ga–Ga, from 3.04 to 2.53 Å.", "The crystal's gap in r²SCAN is 3.02 eV, and the vacancy leaves 2.0 electrons in it, about 0.8 eV above the valence band.", "A learned potential (PET-OMat) gave DFT its first guesses, and found no other low minimum by pushing the atoms around this vacancy. Also relaxed: O1, 0.54 eV higher (its largest move is Ga's 0.34 Å and its highest filled level lies about 1.3 eV above the valence band); O2, 0.78 eV higher (its largest move is Ga's 0.33 Å and its highest filled level lies about 1.5 eV above the valence band)."]}, "run_times": {"this_property": ["The learned potential PET-OMat, relaxations of a supercell with a vacancy (99 atoms, 3 defect positions): 55 s on 16 vCPUs (Intel Xeon).", "r²SCAN relaxation in a fixed cell, 6 runs (9 k-points): from 2.2 min (99 atoms, 4 steps) to 4.1 min (99 atoms, 7 steps) on 16 vCPUs (AMD EPYC), summing to 19 min.", "r²SCAN single point, 14 runs (99 atoms): from 27 s (9 k-points) to 2.4 min (16 k-points) on 16 vCPUs, summing to 22 min.", "r²SCAN single point, 2 runs (10 atoms): 3 s (90 k-points) and 4 s (160 k-points) on 4 vCPUs (AMD EPYC).", "Together these used 11 vCPU-hours.", "Its runs, timed or not, include those on the perfect crystal, but not any shared ones behind its element's energy."]}}